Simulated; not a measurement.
{"title": "Diffusion of Re through ScAl, by Sc vacancies", "series": ["Guests in ScAl, on the Sc site", "Re in intermetallic compounds, on a host atom's site"], "method": "Plane-wave PAW DFT in our DFT code, in a neutral periodic cell of the ideal crystal, of fixed size, at 0 K, with no zero-point energy or spin–orbit coupling. The learned potential PET-OMat-S 1.0 proposed starting structures, and gives none of the values. r²SCAN relaxed them with quicker settings: a 2×2×2 k-mesh, a smearing of 0.2 eV, coarser grids, larger cores for a host's late metals, and plane waves that fade out around 390 eV. r²SCAN's energies are single points at those structures, on a 5×5×5 mesh (interpolated from a coarser one) with that cutoff at 450 eV and a search for lower electronic and magnetic states, and are extrapolated from a smearing of 0.1 eV to none. PBEsol, RPBE and optB86b-vdW gave single points on the coarse mesh, with spin only where r²SCAN has moments and with those structures stretched to each one's own lattice, and take r²SCAN's correction for the mesh.", "search": "The potential found 8 forms and tried 69 paths between them. r²SCAN then made 9 relaxations, screened the saddles that could matter by single points, and made 6 climbing-image elastic bands, from bent starts. No saddle's vibrations were calculated. The search allows one vacancy, within 6.1 Å of the guest, and at most one host atom on a wrong site, so it leaves out clusters of vacancies. This is diffusion through the perfect lattice, while in a real film grain boundaries are often much faster.", "definitions": "The migration barrier is the highest saddle of the lowest path found on which the guest can travel without end, over the defect's lowest form. The pair has to travel as a whole, so the vacancy must also get round the guest, or leave it and come back. A binding energy is positive where the two attract. The activation energies are the highest saddle over the lone guest on its site, with and without the cost of making the vacancy, and hold at low temperature while few guests are paired. But where a vacancy costs less than the binding energy, most guests on these sites are paired in equilibrium, so the one with equilibrium vacancies counts from the pair, and equals the migration barrier. Clusters aren't allowed for. A guest that prefers another sort of site has to pay that difference too. A removed host atom goes to a reservoir at either of two limits. Each is where the host meets that pure element (hexagonal close-packed Sc; face-centred cubic Al) or, if that comes first, where the other element's vacancies cost nothing. Each method has its own limits, which are named as in r²SCAN. These are outer bounds, which ignore antisites, the host's other compounds and any that the guest would form. A relaxation volume is by how much the defect would swell a free crystal, and directions are on the conventional cell's three axes.", "known_errors": "Against measurements, the main method's activation energies with equilibrium vacancies, taken at a pure element's chemical potential or midway between the two and not at these records' narrower limits, were 51% off on average (2.25 eV, and at worst 101% too high, for Mo in MoSi₂) for 10 cases in TiC, ZrC, NbC, NiAl, MoSi₂, TiSi₂, CoSi₂ and TiN, and 9 were too high. That misses our mark for the values. The other functionals erred alike. The cell's size and the search's limits explain a part. The rest, which wasn't tested, is probably that real samples are off stoichiometry, and diffuse by clusters of defects or along boundaries. So diffusion in a real film may be many decades faster. The barrier wasn't checked apart from the other terms. In tests, a final mesh 1.6 times as dense moved 9 barriers by 0.01 eV on average (0.4% of their size, and 0.03 eV at most), and 21 vacancies' formation energies by 0.03 eV on average (1.4% of their size, and 0.13 eV at most). Cells of twice the size moved 14 barriers by 0.09 eV on average (3.0% of their size, and 0.39 eV at most), and 12 vacancies' formation energies by 0.07 eV on average (2.3% of their size, and 0.29 eV at most). VASP in our DFT code's place moved 7 barriers by 0.01 eV on average (0.3% of their size, and 0.02 eV at most), and 4 vacancies' formation energies by 0.01 eV on average (0.3% of their size, and 0.02 eV at most). The search can miss a lower path or form. Of 53 routes that a test searched again, twice as hard and with other potentials, 4 ended with a saddle or a resting form over 0.1 eV lower, and 2 with one that much higher, by up to 23% of the barrier. Binding energies are less sure in proportion. The denser mesh moved 7 of them by 0.03 eV on average (9% of their size, and 0.06 eV at most), and the larger cells moved 10 by 0.04 eV (10%, and 0.14 eV at most).", "doubts": ["Some of these results are doubtful; see the notes after them."], "host": {"name": "ScAl", "structure": "CsCl type", "space_group": "Pm-3m (221)", "r²SCAN lattice constants, Å": [3.371, 3.371, 3.371], "r²SCAN bulk modulus, GPa": 81, "supercell": "108 sites, at least 14.3 Å from their images", "formation energy, eV per atom": {"r²SCAN": -0.49, "PBEsol": -0.47, "RPBE": -0.43, "optB86b-vdW": -0.48}, "r²SCAN mean Bader charges, e": {"Sc": 1.28, "Al": -1.28}, "r²SCAN chemical potentials, in eV from the pure elements'": {"Sc-rich": {"Sc": 0.0, "Al": -0.98}, "Al-rich": {"Sc": -0.98, "Al": 0.0}}}, "values": {"migration barrier, eV": {"r²SCAN": 2.21, "PBEsol": 2.15, "RPBE": 1.91, "optB86b-vdW": 2.09}, "vacancy's formation energy, eV": {"against pure Sc": {"r²SCAN": 1.25, "PBEsol": 1.28, "RPBE": 1.04, "optB86b-vdW": 1.15}, "Sc-rich": {"r²SCAN": 1.25, "PBEsol": 1.28, "RPBE": 1.04, "optB86b-vdW": 1.15}, "Al-rich": {"r²SCAN": 0.26, "PBEsol": 0.35, "RPBE": 0.17, "optB86b-vdW": 0.2}}, "activation energy with equilibrium vacancies, eV": {"Sc-rich": {"PBEsol": 2.49, "RPBE": 2.12, "optB86b-vdW": 2.34}, "Al-rich": {"r²SCAN": 2.21, "PBEsol": 2.15, "RPBE": 1.91, "optB86b-vdW": 2.09}}, "the path's highest hop that moves the guest": {"in which": "the guest moves 2.78 Å and an atom of Al moves 2.34 Å", "its top over the lowest pair, eV": {"r²SCAN": 2.21, "PBEsol": 2.15, "RPBE": 1.92, "optB86b-vdW": 2.14}}, "directions": "That barrier is for travel in all three dimensions."}, "rates": {"about": "Each is log₁₀ of a rate in s⁻¹, as ν exp(−E/kT) with that functional's energy. ν is 2.5 THz, the frequency in a sine-shaped well of the limiting hop's r²SCAN height, length and mass. That leaves out the entropy and the number of equivalent hops, which can add two or more decades, and an error of 0.1 eV is 0.75 decades at 400 °C.", "one pair's passages over the highest saddle": {"100 °C": {"r²SCAN": -17.4, "PBEsol": -16.6, "RPBE": -13.4, "optB86b-vdW": -15.8}, "400 °C": {"r²SCAN": -4.1, "PBEsol": -3.7, "RPBE": -1.9, "optB86b-vdW": -3.2}, "800 °C": {"r²SCAN": 2.0, "PBEsol": 2.3, "RPBE": 3.4, "optB86b-vdW": 2.6}}}, "the lowest form, in r²SCAN": {"form": "The guest is on a site of Al, 0.07 Å from its centre. Empty or shared site: Sc (2.8 Å from the guest). An atom of Al (2.7 Å from the guest) stands on a site of Sc.", "guest's nearest atoms' distances, Å": {"Al": [2.73, 2.91, 2.91, 2.92, 3.33, 3.37, 3.38], "Sc": [2.83, 2.83, 2.87, 2.91, 2.92, 2.92]}, "guest's Bader charge, e": -2.61, "guest's Bader volume, Å³": 31.8, "guest's moment, μB": 0.0, "relaxation volume, Å³": -22.2, "atoms around the guest (x y z from it, Å)": "Al -1.54 -1.54 1.65; Sc 1.59 -1.69 1.62; Sc -1.69 1.59 1.62; Sc 1.64 1.64 -1.68; Sc 1.66 1.66 1.71; Al -0.30 -2.87 -0.29; Al -2.88 -0.30 -0.29; Sc 1.82 -1.61 -1.61; Sc -1.61 1.82 -1.61; Al -0.29 -0.29 -2.89; Al -0.04 -0.04 3.33; Al 3.37 0.07 0.08; Al 0.07 3.37 0.07"}, "the highest saddle, in r²SCAN": {"on a hop in which": "the guest moves 2.78 Å and an atom of Al moves 2.34 Å", "guest's nearest atoms' distances, Å": {"Al": [2.64, 2.65, 2.66, 2.66, 2.99, 3.18, 3.19], "Sc": [2.83, 2.83, 3.11, 3.12, 3.26]}, "guest's Bader charge, e": -3.56, "guest's Bader volume, Å³": 36.2, "guest's moment, μB": 0.0, "relaxation volume, Å³": -15.7, "atoms around the guest (x y z from it, Å)": "Al 2.56 0.50 0.44; Al -0.50 -2.56 0.44; Al 0.96 -0.96 2.29; Al -0.47 0.47 -2.58; Sc 0.98 2.45 -1.02; Sc -2.45 -0.98 -1.02; Al 2.11 -2.11 0.10; Sc 0.90 2.11 2.11; Sc -2.11 -0.90 2.11; Al -0.21 -2.22 -2.26; Al 2.23 0.21 -2.27; Sc -2.19 2.19 -1.00"}, "path": {"about": "Energies here are r²SCAN's with the quicker settings, over form A, which is the lowest with the final ones. These hops can be repeated without end, and each round advances the guest by 3.37 Å along [1 0 0] on average.", "forms": {"A": {"energy, eV": 0.0, "form": "The guest is on a site of Al, 0.07 Å from its centre. Empty or shared site: Sc (2.8 Å from the guest). An atom of Al (2.7 Å from the guest) stands on a site of Sc."}, "B": {"energy, eV": 0.7, "form": "The guest is on a site of Sc, 0.11 Å from its centre. Empty site: Sc (3.3 Å from the guest)."}, "C": {"energy, eV": 0.29, "form": "The guest is on a site of Al, 0.06 Å from its centre. Empty or shared site: Sc (2.9 Å from the guest). An atom of Al (2.6 Å from the guest) stands on a site of Sc."}}, "hops": [{"from": "A", "to": "B", "in which": "the guest moves 2.78 Å and an atom of Al moves 2.34 Å", "top, eV": 2.1}, {"from": "B", "to": "A", "in which": "the guest moves 2.78 Å and an atom of Al moves 2.34 Å", "top, eV": 2.1}, {"from": "A", "to": "C", "in which": "an atom of Sc moves 3.55 Å", "top, eV": 1.28}, {"from": "C", "to": "C", "in which": "an atom of Al moves 1.91 Å and an atom of Al moves 1.91 Å", "top, eV": 0.42}, {"from": "C", "to": "A", "in which": "an atom of Sc moves 3.55 Å", "top, eV": 1.28}]}, "notes_on_the_results": {"doubts": ["The host's atoms are arranged otherwise in the lowest pair than round the lone vacancy. The other methods take r²SCAN's choice for each, which may itself make their binding energies differ."]}, "run_times": ["r²SCAN relaxation of the perfect supercell, in our DFT code (108 atoms): 83 s on 16 vCPUs (AMD EPYC).", "r²SCAN single points at the full cutoff, on the fine mesh with a search for lower electronic states, and on the coarse mesh, in our DFT code, 7 runs (107 to 108 atoms): 31 to 64 s each on one H100.", "single points in PBEsol, RPBE, optB86b-vdW, in our DFT code, 4 runs (107 to 108 atoms): 9 to 22 s each on one H100.", "relaxations of a reference crystal or molecule in each functional, in our DFT code, 8 runs (1 to 2 atoms): 5 to 20 s each on 8 vCPUs (AMD EPYC).", "a search for forms and paths with the learned potential PET-OMat-S 1.0, which only proposes structures (107 atoms): 489 s on 8 vCPUs (Intel Xeon).", "a stretch of the search for the lowest path, which is many r²SCAN relaxations and elastic bands, in our DFT code (107 atoms): 167 s on one H100.", "a search for single sites' forms with the learned potential PET-OMat-S 1.0, which only proposes structures, 2 runs (107 to 108 atoms): 91 to 115 s each on 4 vCPUs (AMD EPYC, Intel Xeon).", "r²SCAN relaxations of one site, in our DFT code, 2 runs (107 to 108 atoms): 159 to 759 s each on 8 vCPUs (AMD EPYC, AMD EPYC 9755)."]}